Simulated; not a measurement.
{"formula": "CoBe5", "space_group": "F-43m", "property": "magnetic moments under pressure", "method": {"name": "r²SCAN, from cells of slightly less and more volume with the shape and atoms relaxed, at 0 K", "program": "dft", "known_error": "In our tests of r²SCAN on three strongly magnetic metals, the net moment's fall with pressure was within 12% of the measured one in two of them, but three times too small in YFe₂, and in 29 crystals whose d ln m/d ln V was 1 or more, another meta-GGA found no magnetic order in half, and typically differed by a factor of two in the rest."}, "notes": ["The remaining notes are on the crystal's structure and ground state.", "r²SCAN puts the magnetic metals Cr, Fe and Co too low in energy beside many of their compounds, so one that has been made can seem unstable, most of all where that element is among its competing phases."], "caution": "The crystal's structure or ground state is in some doubt; see the notes after the results.", "values": {"log_moment_slope_with_log_volume": null, "hydrostatic_bulk_modulus_GPa": 153}, "structure": {"cell": {"a": 5.763}, "sites": [["Co", "4a", 0, 0, 0], ["Be", "4c", 0.25, 0.25, 0.25], ["Be", "16e", 0.6257, 0.6257, 0.6257]], "relaxed_in": "r²SCAN", "starting_structure": "a calculated one from the Materials Project"}, "ground_state": {"method": "r²SCAN", "program": "dft", "energy_above_hull_meV_per_atom": 10, "magnetic_order": "ferromagnetic", "kind_of_order_is_decided_in_this_method": false}, "notes_on_the_results": {"notes": ["With 2% less and more volume (steps of 0.02 in ln V), and the shape and atoms relaxed, in the same magnetic order, the pressure changes by +3.18 and −2.96 GPa, which is a bulk modulus of 153 GPa.", "The moments are too weak for a slope, at 0.028 μB per atom. From the squeezed cell to the stretched one, the integral of the spin density's size is 0.021, 0.028 and 0.036 μB per atom.", "The remaining notes are on the crystal's structure and ground state.", "The magnetic order is undecided, since the lowest states are too close to rank with confidence. DFT often gives a metal weak moments that the real one lacks, so this one's may not be real."]}, "run_times": {"this_property": ["r²SCAN relaxation in a fixed cell, 3 runs (6 atoms, 12×12×12 k-mesh, spin-polarised): from 4 s (1 step) to 17 s (3 steps) on 16 vCPUs (AMD EPYC), summing to 29 s."]}}